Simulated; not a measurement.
{"formula": "SrLaAgSe3", "space_group": "Pnma", "property": "spin–orbit splittings at the band edges", "method": {"name": "r²SCAN with spin–orbit coupling", "program": "dft", "known_error": "In our tests on 11 semiconductors with no atom heavier than tellurium, r²SCAN's split-off energies were typically 5% under the measured ones (in Carrier and Wei, arXiv:cond-mat/0403409), while its gaps are usually too narrow, and its spin splittings have had only one test against measurement (Sakano et al., arXiv:1205.3005)."}, "notes": ["The bands, and so the gap, were made self-consistent with spin–orbit coupling, with no atom moved.", "The crystal has an inversion, which with time reversal keeps every level twofold, so no band's spins are split.", "The remaining notes are on the crystal's structure and ground state.", "r²SCAN+rVV10 puts Cu's and Ag's filled d levels too high, so such a compound's gap is typically 0.6 to 1.1 eV too narrow, and can close."], "caution": "Some of these results are doubtful; see the notes after them.", "structure": {"cell": {"a": 11.133, "b": 4.275, "c": 13.763}, "sites": [["Ag", "4c", 0.2341, 0.25, 0.2263], ["Sr", "4c", 0.2829, 0.25, 0.5032], ["La", "4c", 0.0176, 0.25, 0.7378], ["Se", "4c", 0.0442, 0.25, 0.1124], ["Se", "4c", 0.2614, 0.25, 0.8412], ["Se", "4c", 0.4078, 0.25, 0.0984]], "relaxed_in": "r²SCAN+rVV10", "starting_structure": "a calculated one from the Open Quantum Materials Database"}, "values": {"r²SCAN_gap_without_the_coupling_eV": 1.97, "r²SCAN_gap_with_the_coupling_eV": 1.88, "valence_top_at": "Γ", "conduction_bottom_at": "Γ", "valence_spin_splitting_meV": 0, "valence_spin_splitting_coefficient_α_eV_Å": 0, "conduction_spin_splitting_meV": 0, "conduction_spin_splitting_coefficient_α_eV_Å": 0}, "ground_state": {"method": "r²SCAN+rVV10", "program": "dft", "energy_above_hull_meV_per_atom": 16, "magnetic_order": "none"}, "notes_on_the_results": {"notes": ["Without the coupling, the valence edge at Γ has three levels within 29 meV. With it, the second pair of levels there lies 33 meV lower than the first, and the third 265 meV lower. The closest fit to one threefold level has a split-off energy of 247 meV. That doesn't count as a value, since without the coupling another level lies only 216 meV beyond them, and may be among those pairs.", "Without the coupling, the conduction edge isn't a threefold level that lies clear of the other bands, so it gets no split-off energy."]}, "run_times": {"this_property": ["r²SCAN single point (24 atoms, 20 k-points): 22 s on 4 vCPUs (AMD EPYC).", "r²SCAN single point (24 atoms, 72 k-points): 18 s on 16 vCPUs (AMD EPYC).", "r²SCAN single point with band energies (24 atoms, 20 k-points, bands at 45 k-points): 25 s on 16 vCPUs (AMD EPYC).", "r²SCAN single point with band energies (24 atoms, 20 k-points, bands at 4 k-points): 27 s on 4 vCPUs (AMD EPYC).", "r²SCAN+SOC single point with band energies (24 atoms, 20 k-points, with a search for the band edges over many further k-points): 44 s on 16 vCPUs (AMD EPYC).", "Together these used 26 vCPU-minutes."]}}